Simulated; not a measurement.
{"conductor": "Ru (hcp)", "boundary": "Σ13 (52-70)[0001] symmetric tilt boundary", "disorientation_deg": 27.8, "series": ["The resistance of grain boundaries in Ru (hcp): symmetric tilt about [0001]", "The resistance of the Σ13 (52-70)[0001] symmetric tilt boundary in hcp conductors"], "method": "Landauer transmission at zero bias between two semi-infinite perfect crystals, from plane-wave PAW DFT in our DFT code, in r²SCAN, PBEsol and LAK (the meta-GGA of Lebeda, Aschebrock and Kümmel), all on one structure. The junction's potential comes from a slab of 262 atoms, with about 15 Å or more of each crystal, k-points that span 38 Å or more, a Gaussian smearing of 0.1 eV and no search for lower electronic states. Each crystal's potential comes from a bulk run of its own. The plane waves fade out smoothly around 450 eV in r²SCAN, 360 eV in PBEsol and 570 eV in LAK. The conductance per area, G, is averaged over the electrons' energies at 300 K, with the atoms at rest, and is summed over 252 inequivalent k-points in r²SCAN, which the program refined. With G₁ and G₂ the perfect crystals' ballistic conductances, the specific resistance is 1/G − (1/G₁ + 1/G₂)/2, a formula that takes the arriving electrons' directions to be randomised. 1 fΩ m² is 10⁻¹⁵ Ω m². In r²SCAN, PBEsol and LAK we left out the program's second self-consistent run, at 300 K and on refined k-points.", "structure_found_by": "The clean boundary is flat, ordered and at 0 K. 6,700 trials on interatomic potentials, ranked by the learned potential PET-MAD, proposed its forms. r²SCAN relaxed the best in a periodic bicrystal, whose boundaries are about 13 Å apart, and this is the lowest that ended soundly, or the simplest that ties with it. It was then set between two perfect crystals at r²SCAN's lattice, which were held at the offset of that bicrystal's grains, and r²SCAN relaxed the 19 Å between them again, in a slab with about 7 Å or more of each.", "tests": "On 15 ordered grain boundaries in 11 conductors, 25 Å of each crystal in the slab changed the resistance by at most 0.5%. Relaxing a region about 10 Å thicker around each of those boundaries changed its resistance by at most 2%. As a second code, SIESTA with TBtrans repeated 200 of our smaller ordered boundaries in PBEsol, on the same structures and by the same formula. Of those, 95 had a guest, and 183 were drawn at random. It gave no result on 2 more. Our DFT code's whole resistance differed from SIESTA's by a median 1.3%, and by at most 20%.", "lab_check": "This method missed its lab check. As a share of what measured polycrystals show for each boundary crossed, which is itself uncertain by up to twofold, the median resistance of clean coincidence boundaries was about 90% in Al, 20% in Cu and 20% in Ni. Against less certain measurements it was about 50% in Au and 80% in Mo. Aluminium's coherent twin resisted 9 times as much as in its one measurement, in each of two programs. Earlier studies by this method missed too, as real boundaries in bulk metals resisted more than the calculated ones.", "results": {"r²SCAN": {"specific_resistance_fOhm_m2": 0.701, "conductance_per_fOhm_m2": 0.7215, "perfect_crystal's_ballistic_conductance_per_fOhm_m2": 1.46, "percent_of_channels_reflected": 50.6, "program's_estimate_of_the_k_sum's_error_in_the_conductance_percent": 0.9}, "PBEsol": {"specific_resistance_fOhm_m2": 0.704, "conductance_per_fOhm_m2": 0.7181, "perfect_crystal's_ballistic_conductance_per_fOhm_m2": 1.45, "percent_of_channels_reflected": 50.6, "program's_estimate_of_the_k_sum's_error_in_the_conductance_percent": 0.9}, "LAK": {"specific_resistance_fOhm_m2": 0.709, "conductance_per_fOhm_m2": 0.7179, "perfect_crystal's_ballistic_conductance_per_fOhm_m2": 1.46, "percent_of_channels_reflected": 50.9, "program's_estimate_of_the_k_sum's_error_in_the_conductance_percent": 0.9}}, "range_across_methods_as_percent_of_their_mean": 1.1, "resistivity_that_one_such_boundary_across_a_line_every_10_nm_would_add_uOhm_cm": {"r²SCAN": 7.01, "PBEsol": 7.04, "LAK": 7.09}, "copper_calculated_likewise": {"boundary": "Σ5 (210)[001] symmetric tilt boundary", "specific_resistance_fOhm_m2": {"r²SCAN": 0.142, "PBEsol": 0.14, "LAK": 0.146}, "this_boundary's_over_that": {"r²SCAN": 4.9, "PBEsol": 5.0, "LAK": 4.9}}, "the_boundary": {"about": "In r²SCAN, for the clean boundary in the periodic bicrystal. A bond joins atoms within 3.24 Å. An atom is disturbed if its neighbours lie, as a root mean square, over a tenth of the shortest bond from their places in either grain.", "lattice_constants_A": [2.704, 2.704, 4.262], "energy_J_m2": 1.983, "excess_volume_A3_per_A2": 0.31, "repeat's_area_A2": 72.0, "the_boundary's_plane_is": "no mirror or glide plane", "disturbed_atoms_per_nm2": 30.6, "net_bonds_missing_per_nm2": 13.9, "shortest_distances_A": {"bicrystal": {"Ru–Ru": 2.19}, "bulk": {"Ru–Ru": 2.64}}}, "its_electrons": {"method": "r²SCAN", "percent_reflected_at_0.15_eV_below_the_Fermi_level_at_it_and_0.15_eV_above": [51, 50, 51], "least_and_most_Bader_charge_e": {"between_the_crystals": {"Ru": [-0.05, 0.03]}, "in_the_lower_crystal": {"Ru": 0.0}}}, "structure": {"repeat_in_the_plane_A": [[4.2623, 0.0, 0.0], [0.0, 16.8871, 0.0]], "lower_crystal": {"fills_the_heights_below_A": 3.684, "vectors_A": [[4.2623, 0.0, 0.0], [0.0, 16.8871, 0.0], [0.0, 7.1445, 0.375]], "atoms_A": [["Ru", 1.066, 1.734, 6.121], ["Ru", 3.197, 3.249, 6.496]]}, "atoms_between_A": [["Ru", 3.197, 3.9, 3.882], ["Ru", 1.066, 9.518, 3.869], ["Ru", 3.197, 11.034, 4.238], ["Ru", 1.066, 16.673, 4.25], ["Ru", 3.197, 1.304, 4.622], ["Ru", 1.066, 6.915, 4.634], ["Ru", 3.197, 8.437, 4.997], ["Ru", 1.066, 14.077, 4.981], ["Ru", 3.197, 15.59, 5.375], ["Ru", 1.066, 4.319, 5.393], ["Ru", 3.197, 5.832, 5.756], ["Ru", 1.066, 11.466, 5.74], ["Ru", 3.197, 12.997, 6.085], ["Ru", 1.066, 1.735, 6.123], ["Ru", 3.197, 3.245, 6.534], ["Ru", 1.066, 8.87, 6.486], ["Ru", 3.197, 10.378, 6.869], ["Ru", 1.066, 16.025, 6.881], ["Ru", 3.197, 0.656, 7.236], ["Ru", 1.066, 6.269, 7.255], ["Ru", 1.066, 13.43, 7.558], ["Ru", 3.197, 7.793, 7.61], ["Ru", 3.197, 14.938, 8.024], ["Ru", 1.066, 3.673, 8.057], ["Ru", 1.066, 10.819, 8.364], ["Ru", 3.197, 5.191, 8.403], ["Ru", 3.197, 12.348, 8.654], ["Ru", 1.066, 1.091, 8.714], ["Ru", 1.066, 8.221, 9.128], ["Ru", 3.197, 2.576, 9.204], ["Ru", 1.066, 15.395, 9.521], ["Ru", 3.197, 9.733, 9.53], ["Ru", 3.197, 0.014, 9.841], ["Ru", 1.066, 5.619, 9.913], ["Ru", 1.066, 12.824, 10.111], ["Ru", 3.197, 7.161, 10.191], ["Ru", 3.197, 14.286, 10.648], ["Ru", 1.066, 3.006, 10.728], ["Ru", 3.197, 4.483, 11.027], ["Ru", 1.066, 10.173, 11.03], ["Ru", 3.197, 11.712, 11.204], ["Ru", 1.066, 0.437, 11.265], ["Ru", 1.066, 7.65, 11.733], ["Ru", 3.197, 1.926, 12.02], ["Ru", 1.066, 14.694, 12.238], ["Ru", 3.197, 9.125, 12.236], ["Ru", 3.197, 16.176, 12.443], ["Ru", 1.066, 4.932, 12.497], ["Ru", 1.066, 12.281, 12.585], ["Ru", 3.197, 6.509, 12.678], ["Ru", 1.066, 0.212, 13.692], ["Ru", 3.197, 11.266, 13.76], ["Ru", 1.066, 9.639, 13.787], ["Ru", 3.197, 4.062, 13.817], ["Ru", 1.066, 2.618, 14.058], ["Ru", 3.197, 13.883, 14.067], ["Ru", 3.197, 6.736, 14.853], ["Ru", 1.066, 12.359, 14.932], ["Ru", 1.066, 5.162, 15.073], ["Ru", 3.197, 16.465, 15.092], ["Ru", 1.066, 14.958, 15.313], ["Ru", 3.197, 9.276, 15.376], ["Ru", 3.197, 2.163, 15.723], ["Ru", 1.066, 7.812, 15.855], ["Ru", 1.066, 0.676, 16.22], ["Ru", 3.197, 11.921, 16.301], ["Ru", 3.197, 4.753, 16.553], ["Ru", 1.066, 10.365, 16.53], ["Ru", 1.066, 3.262, 16.858], ["Ru", 3.197, 14.515, 16.83], ["Ru", 3.197, 7.361, 17.403], ["Ru", 1.066, 13.029, 17.395], ["Ru", 1.066, 5.832, 17.692], ["Ru", 3.197, 0.224, 17.693], ["Ru", 1.066, 15.597, 18.006], ["Ru", 3.197, 9.947, 18.038], ["Ru", 3.197, 2.798, 18.369], ["Ru", 1.066, 8.44, 18.449], ["Ru", 1.066, 1.298, 18.813], ["Ru", 3.197, 12.569, 18.861], ["Ru", 3.197, 5.396, 19.186], ["Ru", 1.066, 11.042, 19.186], ["Ru", 1.066, 3.878, 19.538], ["Ru", 3.197, 15.153, 19.53], ["Ru", 3.197, 8.009, 19.951], ["Ru", 1.066, 13.65, 19.963], ["Ru", 1.066, 6.482, 20.312], ["Ru", 3.197, 0.869, 20.302], ["Ru", 1.066, 16.239, 20.666], ["Ru", 3.197, 10.602, 20.686], ["Ru", 1.066, 9.088, 21.073], ["Ru", 3.197, 3.453, 21.051], ["Ru", 1.066, 1.942, 21.426], ["Ru", 3.197, 13.21, 21.444], ["Ru", 1.066, 11.686, 21.807], ["Ru", 3.197, 6.052, 21.805], ["Ru", 1.066, 4.536, 22.177], ["Ru", 3.197, 15.806, 22.174], ["Ru", 1.066, 14.291, 22.56], ["Ru", 3.197, 8.656, 22.568], ["Ru", 1.066, 7.136, 22.931], ["Ru", 3.197, 1.515, 22.933]], "upper_crystal": {"fills_the_heights_above_A": 23.12, "vectors_A": [[-4.2623, 0.0, 0.0], [0.0, -16.8871, 0.0], [0.0, -7.1445, 0.375]], "atoms_A": [["Ru", 3.197, 15.153, 19.558], ["Ru", 1.066, 13.638, 19.933]]}}, "run_times": ["r²SCAN relaxation between two leads, in our DFT code (178 atoms): 29 s on one H100.", "r²SCAN transmission in our DFT code (262 atoms): 318 s on one H100.", "PBEsol transmission in our DFT code (262 atoms): 342 s on one H100.", "LAK transmission in our DFT code (262 atoms): 368 s on one H100."]}